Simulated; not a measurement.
{"formula": "LiLa4NiO8", "space_group": "Cmmm", "property": "Raman spectrum", "method": {"name": "harmonic modes at Γ, from force constants by displacements in r²SCAN+U, and Raman tensors by perturbation theory in PBEsol, with Placzek's formula for a powder's areas at 532 nm and 300 K, off resonance", "program": "The DFT code, with our own scripts for the modes, their symmetries and their areas", "known_error": "In our tests on 11 magnets with a gap, ten of them with a U, half of 62 measured Raman lines were met within 1.2%, and nine in ten within 3.8%."}, "notes": ["Strongest means of largest area. Widths aren't calculated, and a narrow line may stand taller.", "At third order the DFT code takes a magnet only in a GGA without a U, whose gap is usually far too narrow, and the response may then be several times too large. So the lines' areas, the permittivity and any longitudinal frequency are unsettled, and nothing that rests on them counts as a value.", "Only a few kinds of bond are examined in naming a mode's motion, so it may also stretch others.", "The magnetic order has less symmetry than the atoms, and the modes are averaged over its domains, so any splitting that it causes is left out.", "Scattering by magnons is left out.", "The remaining notes are on the crystal's structure and ground state.", "In our tests on oxides, the gap in r²SCAN with a U missed measured ones by 0.5 eV on average, and was about as often too wide as too narrow.", "r²SCAN+U can choose the wrong magnetic order, or give one to a crystal that really has none."], "caution": "Some of these results are doubtful; see the notes after them.", "values": {"lines_allowed_by_symmetry": 18, "strongest_line_cm-1": null, "strongest_line_percent_of_area": null, "strongest_line_efficiency_1e-9_per_cm_per_sr": null, "total_efficiency_1e-9_per_cm_per_sr": null, "lines": [{"frequency_cm-1": 24, "symmetry": "B3g", "area_percent_of_strongest": null, "kinetic_energy_and_motion": "O 56%, La 44%"}, {"frequency_cm-1": 87, "symmetry": "B1g", "area_percent_of_strongest": null, "kinetic_energy_and_motion": "La 95%"}, {"frequency_cm-1": 102, "symmetry": "B3g", "area_percent_of_strongest": null, "kinetic_energy_and_motion": "La 84%, O 16%"}, {"frequency_cm-1": 116, "symmetry": "B1g", "area_percent_of_strongest": null, "kinetic_energy_and_motion": "La 85%"}, {"frequency_cm-1": 157, "symmetry": "B3g", "area_percent_of_strongest": null, "kinetic_energy_and_motion": "La 69%, O 31%"}, {"frequency_cm-1": 161, "symmetry": "Ag", "area_percent_of_strongest": null, "kinetic_energy_and_motion": "La 98%"}, {"frequency_cm-1": 187, "symmetry": "B2g", "area_percent_of_strongest": null, "kinetic_energy_and_motion": "O 100%"}, {"frequency_cm-1": 230, "symmetry": "B1g", "area_percent_of_strongest": null, "kinetic_energy_and_motion": "O 95%"}, {"frequency_cm-1": 231, "symmetry": "Ag", "area_percent_of_strongest": null, "kinetic_energy_and_motion": "La 98%"}, {"frequency_cm-1": 234, "symmetry": "B3g", "area_percent_of_strongest": null, "kinetic_energy_and_motion": "O 97%"}, {"frequency_cm-1": 261, "symmetry": "B1g", "area_percent_of_strongest": null, "kinetic_energy_and_motion": "O 88%"}, {"frequency_cm-1": 314, "symmetry": "B3g", "area_percent_of_strongest": null, "kinetic_energy_and_motion": "O 100%"}, {"frequency_cm-1": 336, "symmetry": "B1g", "area_percent_of_strongest": null, "kinetic_energy_and_motion": "O 97%"}, {"frequency_cm-1": 361, "symmetry": "Ag", "area_percent_of_strongest": null, "kinetic_energy_and_motion": "O 98%"}, {"frequency_cm-1": 409, "symmetry": "Ag", "area_percent_of_strongest": null, "kinetic_energy_and_motion": "O 99%"}, {"frequency_cm-1": 521, "symmetry": "Ag", "area_percent_of_strongest": null, "kinetic_energy_and_motion": "O 100%"}, {"frequency_cm-1": 543, "symmetry": "B2g", "area_percent_of_strongest": null, "kinetic_energy_and_motion": "O 100%; stretches Ni–O"}, {"frequency_cm-1": 694, "symmetry": "Ag", "area_percent_of_strongest": null, "kinetic_energy_and_motion": "O 100%; stretches Ni–O"}], "optical_modes_by_where_symmetry_allows_them": {"Raman": "6Ag + 5B1g + 2B2g + 5B3g", "infrared": "7B1u + 6B2u + 7B3u", "neither Raman nor infrared": "Au"}, "mean_electronic_permittivity_in_PBEsol": null}, "structure": {"cell": {"a": 5.312, "b": 12.866, "c": 5.315}, "sites": [["Li", "2a", 0, 0, 0], ["La", "4i", 0, 0.3628, 0], ["La", "4j", 0, 0.1364, 0.5], ["Ni", "2c", 0.5, 0, 0.5], ["O", "4i", 0, 0.1799, 0], ["O", "4j", 0, 0.3244, 0.5], ["O", "8o", 0.2543, 0, 0.2565]], "relaxed_in": "r²SCAN+U (U = 2.4 eV on Ni)", "starting_structure": "a calculated one from the Materials Project"}, "ground_state": {"method": "r²SCAN+U", "program": "dft", "energy_above_hull_meV_per_atom": 0, "magnetic_order": "antiferromagnetic"}, "notes_on_the_results": {"notes": ["Those differ slightly, which adds to the error of any difference between the runs, and can by itself fail a check.", "Its lines under 50 cm⁻¹ aren't counted among the strongest, in the shares or in the efficiencies. They lie close to the laser's own line, and their areas go nearly as the inverse square of an unsure frequency. As calculated, and in percent of the strongest line above 50 cm⁻¹, the area is 24 at 24 cm⁻¹.", "By the unsettled areas, the line of largest area above 50 cm⁻¹, at 409 cm⁻¹ and of symmetry Ag, has an efficiency of 3882 × 10⁻⁹ per cm and steradian, and 48% of the area of all the lines above 50 cm⁻¹. Together, they have 8033 × 10⁻⁹ per cm and steradian.", "In the vibration at 409 cm⁻¹, with the largest move of an atom taken as 0.1 Å, the first-order changes of length include −0.02 to +0.10 Å for La–O (2.35 to 2.72 Å long, and changing most at 2.42).", "For the three strongest lines above 50 cm⁻¹ by the unsettled areas, the sites with at least 15% of the kinetic energy are: O2 (57%) and O1 (41%) in the Ag line at 409 cm⁻¹; O1 (53%) and O2 (36%) in the Ag line at 361 cm⁻¹; O3 (97%) in the Ag line at 694 cm⁻¹. An element's sites are numbered in the structure's order.", "With a least direct gap of only 1.00 eV in PBEsol, the Raman strengths are rough, and in our test a gap of 1.2 eV gave ZnO the wrong strongest line. They grow fast as a gap narrows, so any error in the gap shows in them, and a laser of 2.33 eV that is near the real gap, or above it, gives other strengths, by resonance.", "A separate calculation of its harmonic spectrum, by frozen waves, found no imaginary mode at its own wavevectors."]}, "run_times": {"this_property": ["r²SCAN+U finite-difference Γ-point phonons with their ground state (28 atoms, 45 k-points, spin-polarised): 5.6 min on 16 vCPUs (AMD EPYC).", "PBEsol single point (28 atoms, 36 k-points, spin-polarised): 63 s on 4 vCPUs (Intel Xeon).", "PBEsol DFPT Raman tensors and χ⁽²⁾ with their ground state (28 atoms, 36 k-points, 6×6×6 k-mesh for the field's response in a reduced basis, spin-polarised): 81 min on 32 vCPUs (Intel Xeon).", "PBEsol single point (28 atoms, 36 k-points, spin-polarised): 92 s on 4 vCPUs (Intel Xeon).", "PBEsol single point (28 atoms, 120 k-points, spin-polarised): 54 s on 16 vCPUs (Intel Xeon).", "PBEsol single point with band energies, 2 runs (28 atoms, 120 k-points, spin-polarised): 70 s (bands at 21 k-points) and 1.7 min (bands at 118 k-points) on 16 vCPUs (Intel Xeon).", "Together these used 46 vCPU-hours."]}}